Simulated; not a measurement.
{"formula": "UPt2Ge2", "space_group": "P4/nmm", "property": "relaxed structure and formation energy", "method": {"name": "r²SCAN", "program": "dft", "known_error": "On compounds of Pa to Cm in our tests, with or without rVV10, it missed over 50 measured formation enthalpies by 0.07 to 0.08 eV per atom and 147 volumes by 2.2% on average."}, "notes": ["A learned potential took the relaxation's first steps, and DFT finished it. No distortion of lower symmetry was looked for, except any that an order of spins or orbitals brings, so the crystal may be unstable against one.", "The values with spin–orbit coupling rest on a further run, with no atom moved and the spins started along c. All the others leave it out. With Pa to Cm we haven't tested the coupling's effect on the formation energy, which can differ much between functionals.", "The hull is built from a list of measured and predicted phases of these elements, in the same method. Most of those were relaxed by a learned potential and then loosely by DFT, which in a few left the potential's cell as it was.", "In our tests the cohesive energies of 22 transition metals missed by 0.4 eV per atom on average, and a compound carries its elements' errors in proportion.", "In our tests the cohesive energies of Th to Cm missed by up to 1 eV per atom.", "The states at the Fermi level are averaged over about 0.1 eV.", "A label such as Pt1 counts that element's sites, in the structure's order.", "The formation energy is relative to α-U, fcc Pt and diamond Ge.", "A partly filled 5f shell has several states in r²SCAN, and a calculation can end in one that is up to 0.1 eV per atom above the lowest, with another gap and another ranking of the magnetic orders. In our tests, r²SCAN's volumes for metals with moments on uranium ran from 4% too small to 7% too large.", "The moments on uranium are the spins alone, without the orbital moment, which opposes the spin and is usually as large or larger. The real moments on uranium, and their order, may be quite different, and in many such metals they vanish.", "Uranium has no stable isotope, so this crystal is radioactive.", "DFT can miss strong correlation in the 5f bands of uranium, so the real states at the Fermi level may be quite different.", "r²SCAN can give a metal moments that are too large, or that the real one lacks, and can choose the wrong order."], "caution": "Some of these results are doubtful; see the notes after them.", "values": {"formation_energy_eV_per_atom": -0.754, "energy_above_hull_meV_per_atom": 12, "cohesive_energy_eV_per_atom": 5.67, "band_gap_eV": 0.0, "states_at_fermi_level_per_eV_per_atom": 0.45, "unenhanced_sommerfeld_coefficient_mJ_per_K2_per_mol_of_atoms": 1.07, "density_g_per_cm3": 13.68, "volume_Å3_per_atom": 18.78, "magnetic_order": "antiferromagnetic", "kind_of_order_is_decided_in_this_method": true, "net_moment_μB_per_formula_unit": 0.0, "formation_energy_with_spin_orbit_eV_per_atom": -0.726, "band_gap_with_spin_orbit_eV": 0.0, "states_at_fermi_level_with_spin_orbit_per_eV_per_atom": 0.48, "dimensions_of_bonding": 3, "is_polar": false, "nearest_neighbours_Å": {"Pt–Ge": 2.43, "U–Ge": 3.28}, "neighbours": {"U": "8 Ge (4 at 3.28 and 4 at 3.32 Å) and 8 Pt (4 at 3.29 and 4 at 3.35 Å) [1 more Ge at 3.72 Å]", "Pt1": "4 Ge at 2.54 Å, 4 Pt at 3.10 Å and 4 U at 3.29 Å", "Pt2": "5 Ge (1 at 2.43 and 4 at 2.49 Å) and 4 U at 3.35 Å", "Ge1": "4 Pt at 2.49 Å, 4 Ge at 3.10 Å and 4 U at 3.28 Å", "Ge2": "5 Pt (1 at 2.43 and 4 at 2.54 Å) and 4 U at 3.32 Å [1 more U at 3.72 Å]"}, "lowest_mixture_of_other_formulas": [{"formula": "UPtGe", "space_group": "Imm2", "share_of_atoms": 0.6, "formation_energy_eV_per_atom": -0.867, "structure_is_from": "the Materials Project"}, {"formula": "PtGe", "space_group": "Pnma", "share_of_atoms": 0.4, "formation_energy_eV_per_atom": -0.471, "structure_is_from": "the Materials Project"}], "energy_above_that_mixture_meV_per_atom": -46}, "measured": ["Measured: Sommerfeld coefficient 2.8 mJ/(K²·mol of atoms) (CaBe2Ge2 type).", "Measured: band gap 0 eV (CaBe2Ge2 type, a metal, no gap)."], "structure": {"origin_choice": 2, "cell": {"a": 4.388, "c": 9.754}, "sites": [["U", "2c", 0.25, 0.25, 0.2507], ["Pt", "2a", 0.75, 0.25, 0], ["Pt", "2c", 0.25, 0.25, 0.6202], ["Ge", "2b", 0.75, 0.25, 0.5], ["Ge", "2c", 0.25, 0.25, 0.8694]], "relaxed_in": "r²SCAN", "before_relaxation": {"source": "a calculated one from the Materials Project", "space_group": "P4/nmm", "origin_choice": 2, "cell": {"a": 4.3, "c": 10.174}, "sites": [["U", "2c", 0.25, 0.25, 0.2501], ["Pt", "2a", 0.75, 0.25, 0], ["Pt", "2c", 0.25, 0.25, 0.628], ["Ge", "2b", 0.75, 0.25, 0.5], ["Ge", "2c", 0.25, 0.25, 0.8652]]}}, "notes_on_the_results": {"notes": ["The crystal lies 12 meV per atom above another structure of this formula, one from our own calculations in space group P2_1/c. That structure has a formation energy of −0.766 eV per atom and 18.9 Å³ per atom, and is listed with 20 atoms in its primitive cell. On its own mesh of k-points, that structure's gap is zero in r²SCAN.", "In its magnetic order, a distortion strains the crystal by up to 0.5%, which is averaged out in the structure that is given."]}, "run_times": {"relaxation_and_ground_state": ["r²SCAN single point, 6 runs (10 atoms): from 27 s (64 k-points, spin-polarised) to 85 s (256 k-points, spin-polarised, light settings) on 4 vCPUs (AMD EPYC), summing to 6.1 min.", "r²SCAN single point, 15 runs (spin-polarised): from 18 s to 5.3 min (both of those: 20 atoms, 128 k-points, light settings) on 16 vCPUs (AMD EPYC), summing to 23 min.", "r²SCAN relaxation, 9 runs (spin-polarised): from 59 s (10 atoms, 196 k-points, 5 steps) to 12 min (20 atoms, 240 k-points, 9 steps) on 16 vCPUs (AMD EPYC), summing to 53 min.", "r²SCAN single point with band energies (20 atoms, 240 k-points, bands at 138 k-points, spin-polarised): 95 s on 16 vCPUs (AMD EPYC).", "r²SCAN single point with density of states (20 atoms, 75 k-points, 600-point k-mesh for the density of states, spin-polarised): 44 s on 16 vCPUs (AMD EPYC).", "r²SCAN+SOC single point with density of states (20 atoms, 75 k-points, 600-point k-mesh for the density of states): 26 min on 16 vCPUs (AMD EPYC).", "Together these used 28 vCPU-hours."]}}